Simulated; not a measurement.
{"formula": "ScZr4N5", "space_group": "I4/m", "property": "Bader charges", "method": {"name": "r²SCAN, with Bader's analysis of the density", "program": "our DFT code", "known_error": "In our tests on over 100 crystals, our DFT code's and VASP's mean charges of an element differed by 0.01 e in the median, and by about 0.3 e at most, in perchlorates, where our DFT code's match a calculation with all the electrons."}, "notes": ["A Bader charge is not an oxidation state: in a salt it's usually smaller, and in an alloy it also counts how the atoms share the space.", "Our own script averages the atoms' charges, and gives any maximum of the density on a bond between two like atoms of a non-metal or metalloid to those atoms.", "Electrons between the atoms, as in an electride, count as an atom's unless the density has a maximum there."], "values": {"mean_charges_e": {"Sc": 1.78, "Zr": 2.01, "N": -1.96}, "mean_basin_volumes_Å3": {"Sc": 8.8, "Zr": 11.4, "N": 12.9}}, "structure": {"cell": {"a": 7.218, "c": 4.571}, "sites": [["Sc", "2a", 0, 0, 0], ["Zr", "8h", 0.2009, 0.3976, 0], ["N", "2b", 0, 0, 0.5], ["N", "8h", 0.0977, 0.7024, 0]], "relaxed_in": "r²SCAN", "starting_structure": "a calculated one from the Alexandria database"}, "ground_state": {"method": "r²SCAN", "program": "our DFT code", "energy_above_hull_meV_per_atom": 5, "magnetic_order": "none"}, "run_times": {"this_property": ["Our DFT code, r²SCAN single point with Bader charges (10 atoms, 768 k-points): 21 s on 4 vCPUs (AMD EPYC)."]}}